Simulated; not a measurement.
{"formula": "ZrCo4Al", "space_group": "F-43m", "property": "optical response and colour of a metal", "method": {"name": "r²SCAN", "program": "dft", "known_error": "In our tests on 21 metals, its reflectance near 633 nm missed the measured one by 4 percentage points in the median, but by 19 to 28 in copper, TiN and AuAl₂, and in an earlier test by 38 in VN."}, "notes": ["The spectrum is that of independent particles, without local fields or spin–orbit coupling. The free electrons' damping isn't calculated, but taken as 0.1 eV. The transitions between bands are smeared by 0.1 eV, and their lifetimes, which would smooth peaks and dips, are left out.", "A reflectance is a flat surface's at normal incidence, and the colour is that of its mirror reflection in daylight. They and ε are means over polarisations. The film is free-standing and has that mean ε, and the sunlight is AM1.5G. The sphere is far smaller than the wavelength, and a value for a range is a mean over photon energy. The dip is the lowest clear local minimum from 390 to 750 nm, and its place is only rough.", "These are the figures of the magnetic order that is given, and can change much with that order. The plasma energy and colour can be far off if the moments are false.", "The lowest plasmon is taken as the first energy at which ε₁ rises through zero with an ε₂ under 2, or under 5 if that zero is sharp. The strongest peak of energy loss can lie far higher. Over 8 eV ε₁ often grazes zero, so the plasmon can be many eV wide, and another zero could have counted. Its energy hasn't been tested against measurement.", "The remaining notes are on the crystal's structure and ground state.", "r²SCAN puts the magnetic metals Cr, Fe and Co too low in energy beside many of their compounds, so one that has been made can seem unstable, most of all where that element is among its competing phases.", "r²SCAN can give a metal moments that are too large, or that the real one lacks, and can choose the wrong order."], "values": {"unscreened_plasma_energy_of_free_electrons_eV": 3.26, "lowest_plasmon_eV": 16.55, "interband_onset_eV": null, "reflectance_percent": {"450 nm": 52, "550 nm": 55, "633 nm": 59, "650 nm": 60}, "permittivity_at_633_nm": {"ε1": -3.7, "ε2": 24}, "dip_in_reflectance": {"wavelength_nm": 460, "reflectance_percent": 52}, "interband_ε2": {"0.5 eV": 91, "0.75 eV": 58, "1 eV": 53, "1.25 eV": 38, "1.5 eV": 28, "2 eV": 22, "3 eV": 18, "5 eV": 10}, "plasmonic_quality_−ε1/ε2_at_633_nm": 0.16, "colour_CIELAB": {"L*": 79, "a*": 1, "b*": 3, "C*": 3}, "sunlight_absorbed_by_an_opaque_piece_percent": 39, "daylight_through_a_10_nm_film_percent": 21, "absorption_of_a_small_sphere_in_water_um2_per_um3": {"400 to 700 nm": 13, "700 to 1350 nm": 4.2}, "mean_interband_ε2_from_800_to_2500_nm": 51}, "structure": {"cell": {"a": 6.787}, "sites": [["Zr", "4a", 0, 0, 0], ["Co", "16e", 0.6252, 0.6252, 0.6252], ["Al", "4c", 0.25, 0.25, 0.25]], "relaxed_in": "r²SCAN", "starting_structure": "a calculated one from the Materials Project"}, "ground_state": {"method": "r²SCAN", "program": "dft", "energy_above_hull_meV_per_atom": 79, "magnetic_order": "ferromagnetic"}, "notes_on_the_results": {"notes": ["The mean ε₁ first rises through zero at 0.90 eV, but with an ε₂ of 55 that is too damped to count as a plasmon. The lowest zero that is sharp, or has little loss, is the plasmon at 16.55 eV.", "The mean ε₂ of the transitions between bands is already over 1 at 0.3 eV, the lowest energy that is looked at, so no onset is given. A clear window, in which it stays under 1 just above the plasmon, is looked for only where the plasmon lies under 5 eV.", "The absorption of a small sphere of it in water has no strong, clear peak between 0.5 and 5 eV, but rises to 53 μm² per μm³ by 5 eV. The sphere's plasmon needs ε₁ near −3.5 and a small ε₂."]}, "run_times": {"this_property": ["r²SCAN single point with independent-particle optics (6 atoms, 12×12×12 k-mesh, 97 bands, k·p interpolation between the k-points, spin-polarised): 2.9 min on 4 vCPUs (Intel Xeon)."]}}